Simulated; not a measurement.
{"formula": "Ra2YBiO6", "space_group": "Fm-3m", "property": "electric field gradients and quadrupole couplings", "method": {"name": "r²SCAN", "program": "dft", "known_error": "In our tests on 74 crystals, 83 quadrupole couplings of various elements lay typically 10% from the measured ones, and within 25% four times in five, though small ones can be far off."}, "notes": ["The gradients are for atoms at rest. Vzz is the tensor's principal value of largest size. A coupling is the size of eQVzz/h, for the isotope's tabulated quadrupole moment Q (Stone, IAEA, INDC(NDS)-0833, 2021).", "Spin–orbit coupling is left out, which can move the gradients at and beside Bi. In our tests it moved some heavy elements' by next to nothing, and Bi's in Bi₂Se₃ by over half.", "The remaining notes are on the crystal's structure and ground state.", "Nearly all the compounds of Ra from which the hull is built are copies of like elements' compounds, so a missing competing phase is likelier than usual.", "The gap in r²SCAN is typically 20 to 30% too narrow, by our tests."], "structure": {"cell": {"a": 8.685}, "sites": [["Ra", "8c", 0.25, 0.25, 0.25], ["Y", "4a", 0, 0, 0], ["Bi", "4b", 0.5, 0.5, 0.5], ["O", "24e", 0.2574, 0, 0]], "relaxed_in": "r²SCAN", "starting_structure": "a guess, made by putting other elements into another crystal's structure, with its cell estimated from like compounds, by learned potentials and a fit to DFT's volumes"}, "values": {"sites": {"Ra": {"Vzz_1e21_V_per_m2": 0.0}, "Y": {"Vzz_1e21_V_per_m2": 0.0}, "Bi": {"Vzz_1e21_V_per_m2": 0.0}, "O": {"Vzz_1e21_V_per_m2": 8.31, "asymmetry": 0.0, "Vzz_axis": "along ⟨100⟩ (along its bonds to Bi and Y)", "isotope": "17O", "quadrupole_coupling_size_MHz": 5.14, "highest_NQR_line_MHz": 1.54}}}, "ground_state": {"method": "r²SCAN", "program": "dft", "energy_above_hull_meV_per_atom": 0, "magnetic_order": "none"}, "notes_on_the_results": {"notes": ["Among the atoms of O, Vzz lies along 3 different directions.", "By Löwdin's projections, O's p orbital along the axis of Vzz holds 1.51 electrons, and the two across it 1.75 each on average. These counts move charge from anions to cations, so they compare only between sites with like neighbours, and to about 0.03 electron. In our tests such counts followed large changes of a gradient, but not always those of about 10%.", "The remaining notes are on the crystal's structure and ground state.", "The crystal's relaxation began in space group R-3 with 10 atoms in the primitive cell, and ended within 0.03 Å of the higher symmetry of space group Fm-3m."]}, "run_times": {"this_property": ["r²SCAN single point with electric field gradients (10 atoms, 6×6×6 k-mesh): 17 s on 4 vCPUs (Intel Xeon).", "r²SCAN single point (10 atoms, 6×6×6 k-mesh): 29 s on 4 vCPUs (Intel Xeon).", "Together these used 3.1 vCPU-minutes."]}}